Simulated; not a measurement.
{"film": "Mo", "face": "Mo(110)", "precursor": "MoF5", "co_reactants": ["HCOOH"], "about": "A calculated cycle of thermal atomic layer deposition (ALD), in growth on one face of the film itself, so it says nothing of nucleation on another material. Its values are calculated, and use a measurement only where they say so. The precursor and the process may never have been tried, and volatility wasn't calculated. * marks an adsorbed species, (g) a gas and (s) a solid. Formulas show which atoms are joined, and no multiple bonds.", "caveat": "In rev-vdW-DF2's tests of this slab with Cl, CO and an adatom, a finer k-mesh than the energies' moved an energy of adsorption by up to 0.03 eV (1.5%), a wider cell (where the site was the same) by 0.02 eV (0.8%), and more held layers by 0.02 eV (0.9%), where the percentages are of those energies' mean size.", "series": ["Thermal ALD on Mo(110) with HCOOH, in which the metal's precursor changes", "Thermal ALD on Mo(110) from MoF5, in which the co-reactant changes", "Thermal ALD from MoF5 and HCOOH, in which the film or its face changes"], "conditions": "MoF5 at 10 Pa for 2 s, then HCOOH at 100 Pa for 10 s, each followed by 5 s in vacuum. Single MoF5 units are in equilibrium with larger molecules, which are taken to land as such units with no barrier.", "method": {"slab": "The slab was cut from the crystal at rev-vdW-DF2's lattice (a = 3.149 Å), and is 6.7 Å thick, with its lowest 50% of atoms held.", "dft": "Plane-wave PAW DFT in our DFT code. Each adsorbed fragment and each step was calculated alone on a slab about 11 to 14 Å wide. Learned potentials proposed poses and paths, and rev-vdW-DF2 gave the structures and the adsorbates' harmonic vibrations. r²SCAN+rVV10, optB88-vdW and RPBE are single points on those. optB88-vdW is close kin to rev-vdW-DF2, so their agreement shows little. RPBE has no dispersion, and can leave a molecule unbound on those structures, which acts as a false barrier to its landing, so its kinetics means little for bulky precursors.", "network": "The steps were listed by rule: the loss of each ligand, the scissions of small fragments, chosen transfers of H and of ligands, and the ways to volatile products. A step outside that list may be faster. A metal complex or silane that any of our cycles doses is taken only in the pose in which it lands, even where a step makes it on the face. Some have a form that is lower by 0.2 to about 2 eV, so such a step can be far too slow. No step here joins C* to C2*, which can matter. ", "rates": "Harmonic transition-state theory, on the adsorbates' own modes less a saddle's lowest, with those under 50 cm⁻¹ raised to that, and ideal gases with their full entropy. There's no tunnelling, and equivalent paths count once. Diffusion and a molecule's landing in its adsorbed state are assumed to have no barrier. An atom joins or leaves a solid, with no barrier, as a bare adatom. On a flat face a lone one usually lies well above the solid, so the last ligand may leave more easily at a real step or island. A metal atom can also do so with one of the face's O, as at a kink, and in a further run with one halogen. Either can give etching, which may or may not be real. Where DFT's layers of a compound film's own elements, or of Al or Zn, gather into islands, atoms also pass straight between those and the solids, which can speed etching as well as growth, though a step's values are a lone adatom's. Other atoms first have to leave theirs.", "simulation": "Our own mean-field rate equations, with 15 sites a nm² and nothing fitted to measurements, ran from the clean face for up to 100 cycles. Residues can go on building up for thousands, so even a growth that isn't marked as still changing may later fall, or stop. By-products never return, one with a metal, Si or B but no C or H leaves no faster than its vapour pressure in that functional allows (where it isn't also a reactant, and the calculated solids and 100 Pa of O2 can make it up; RPBE's is often many powers of ten above the others', and can give false etching), and the face keeps its structure. In a cycle, residues stay on top and block the face, and a solid that their chemical potentials favour is only noted. The precursor was also run by itself, on the steps that all its cycles on this face share, and once more with its metal's carbides, nitrides, oxides and phosphides free to grow and one atomic layer of the film within reach. Any carbon of its own can also become graphite, with no barrier, in a third such run, and in no other. In those three its own O, and its N except on a nitride, are crowded as its other fragments are. No other solid has a surface of its own, so the model can miss the growth of an oxide that ends a real window. The cycles ended sooner only where they repeated exactly, or were very slow to integrate. Any others are marked as still changing if their deposit varied by over 5% plus 0.005 atoms a nm² in the last 30, unless they swing. A swing's mean can depend on the time steps. Bare foreign adatoms that are under 1e-20 a site name no solid, unless the face also holds islands of them, or bare carbon chains.", "crowding": "A fragment's binding weakens as in DFT's layers of it, or of one with the same two or more atoms other than H, and steeply beyond the densest, which a small cell can make too sharp for a large ligand. Any other, and NH3, is raised by the layer's spreading pressure times its van der Waals footprint, and if it's volatile by at most its binding. Any attraction in DFT's layers is left out, unless single atoms gather into islands. A gas with a calculated vapour pressure counts as volatile above 1e-4 Pa, a sharp switch that can itself start or stop the growth. Only this cycle's own layers lend their curves, so another cycle on this face may crowd the same fragment differently. A molecule that may lie on top of the layer takes almost no room, so one that evaporates slowly can pile up past a layer. A metal complex's saddle is raised as its reactants are, and any other by the mean of its two sides. There are no hydrogen bonds between unlike species, so NH3 and H2O are hindered too much. In 5678 of our rev-vdW-DF2 calculations of a fragment or a saddle in a layer of another, made after this rule was chosen, the mean rise was 0.52 eV, and 0.80 eV by this rule, whose mean error was 0.50 eV (77% of the rises' mean size). 40% of those layers were of O, CO, Cl or F, and 75% on pure metals. A full layer can jam, since a step's products need their whole size in it, which can give a false lack of growth. Growth can be very sensitive to those sizes: making one residue 7% smaller cut one cycle's a hundredfold, and giving fragments that differ only in H their own sizes, in place of one, moved some onsets by over 200 K, in several functionals alike. The model also assumes that H crowds only H, that bare metal atoms crowd only each other, that a co-reactant's own O, N, halogen, Si, B, Al or Zn species crowd only each other (but for O beside a halide or oxide precursor), and that all the rest crowd each other. In DFT's layers those groups do crowd each other. The assumption stands in for a real layer's defects and for reactions on top of it, so the groups' amounts can add up to more than a real face holds. One further run has a single group."}, "checks_against_measurements": ["This model missed our pass mark against published processes (70% of each outcome right, and temperatures within 50 K, better than guessing their median and 75% in order). So did an earlier version, whose cases guided its changes. It ran at its own doses, on flat faces, and is fitted to no case, but wasn't built blind to any. Growth counted, self-limited or not, at any temperature that the paper tried, unless one foreign solid stayed favoured. The figures are rev-vdW-DF2's. Its new cases are too few for a pass. Of 6 processes that grew the metal, it grew it in 3, but all of those are just old cases with one more dose. In 6 that grew an oxide or a nitride, it grew no metal, but nothing else either. For 7 precursors, its temperatures of decomposition were a mean 219 K from the published ones (42% of the absolute temperature; +162 K with its sign), or 120 K (23%; +40 K) if their carbon can become graphite, against 85 K for guessing their median. Many of the published ones are only upper bounds, and one is disputed. On the old cases, which are no test of the changes, it grew the metal in 19 of the 24 that did (RPBE in 4, and rev-vdW-DF2 in 2 if every adsorbate crowds every other), and wrongly in 3 of the 11 that didn't. It was off by 78 K (16%; +58 K) in 18 lowest reported temperatures of growth, against 47 K for guessing, and by 267 K (50%; +255 K) in 8 of decomposition, or 126 K (24%; +37 K) with graphite, against 86 K. Temperatures outside 50 to 650 °C count as those ends, and without graphite 9 of the 15 precursors didn't decompose below 650 °C. Most of the processes that grew the metal burn the ligands of Ru, Rh or Ir, and none confirms the model's growth from a chloride, or of a silicide or an aluminide.", "Against the tabulated enthalpies of 26 whole reactions of 12 precursors (halides, carbonyls and RuO₄), for each molecule of precursor, the mean absolute error was 1.57 eV (47% of the mean size) in rev-vdW-DF2, 1.59 (47%) in r²SCAN+rVV10, 1.94 (57%) in optB88-vdW and 1.76 (52%) in RPBE. Every one was too far uphill in every method, so the methods' spread doesn't show this error. VASP repeated three of them in all but RPBE, and was a further 0.05 to 0.36 eV uphill (2% to 13% of the error). In rev-vdW-DF2, 93 differences between them of over 0.3 eV (5.1 on average) were 15% off, and 95% had the right sign. So rev-vdW-DF2 missed our pass mark (0.5 eV and 15%). For 3 that burn two precursors' ligands, the mean absolute error was 5.53 eV (8.9% of the mean size) in rev-vdW-DF2, 4.46 (7.1%) in r²SCAN+rVV10, 5.67 (9.1%) in optB88-vdW and 4.88 (7.8%) in RPBE. So rev-vdW-DF2 missed our pass mark (the same).", "Against 15 barriers of small molecules on Ru, Rh, Ir and NiAl, derived from measurements (three are those of functionals that match molecular beams, one of them RPBE), the mean absolute error was 0.41 eV (46% of the mean size) in rev-vdW-DF2, 0.50 (55%) in r²SCAN+rVV10, 0.35 (39%) in optB88-vdW and 0.16 (18%) in RPBE. On average rev-vdW-DF2 put the 7 from the gas 0.56 eV (77%) too low, the 5 splittings on the surface 0.29 eV (31%) too low and the 3 recombinations 0.28 eV (22%) too high. In rev-vdW-DF2, 29 differences between them of over 0.2 eV (0.87 on average) were 58% off, and 86% had the right sign. So rev-vdW-DF2 missed our pass mark (0.2 eV and 25%, with differences under 50% off and 85% right in sign). RPBE met it. Trends between faces are barely tested. No measured case had a halogen, a precursor or a large ligand, or was on Mo or a silicide.", "Against 9 binding energies of H, O and small molecules on Ru, Rh and Ir, derived from measurements, the mean absolute error was 0.33 eV (29% of the mean size) in rev-vdW-DF2, 0.49 (43%) in r²SCAN+rVV10, 0.33 (29%) in optB88-vdW and 0.29 (25%) in RPBE. In rev-vdW-DF2, all of them were too strong. RPBE's error is mostly that of NH₃ and two alkanes, which it binds too weakly or not at all. In rev-vdW-DF2, 7 differences between them of over 0.2 eV (0.61 on average) were 25% off, and 100% had the right sign. So rev-vdW-DF2 missed our pass mark (0.2 eV and 25%, with differences under 50% off and 85% right in sign). Trends between faces are barely tested. No measured case had a halogen, a precursor or a large ligand, or was on Mo or a compound."], "this_network": {"fragments": 53, "steps": {"with a saddle": 86, "with an estimated top": 2, "dropped, since a fragment of theirs falls apart by itself": 2}, "layers": 12}, "how_steps_are_given": "All are for the bare face, and count from reactants that lie apart, so crowding changes them. A rate is the constant times each reactant's coverage, and a landing's is for one site at its dose's pressure. The bonds and the prefactor are rev-vdW-DF2's, and the prefactor goes with the electronic barrier at 300 °C. The lists of fastest steps rank only scissions, chosen transfers and desorption, and not additions or most other reverse steps, which may be faster.", "cycle": {"simulation": "rev-vdW-DF2's at 75 °C", "outcome": "self-limited growth", "its last cycle's balance for each Mo atom, to two figures, without traces but with side reactions, which an endless supply of gas can make huge": "0.28 [MoF5]2(g) + 4.3 [MoF5]3(g) + 54 HCOOH(g) → Mo(s) + 0.69 MoF5(g) + 12 MoOF4(g) + 37 CO2(g) + 17 CO(g) + 40 H2(g) + 5.1 H2O(g) + 17 HF(g)", "doubt": "For its gases to leave at 75 °C, the model's crowding has to weaken their binding: MoOF4's by at least 2.3 eV and MoF5's by at least 2.6 eV. On a real face they may stay, or react in another way.", "route": "One closed route along that cycle's net flows, for one unit of Mo. Others run beside it, so its net reaction needn't be the balance.", "net": {"reaction": "1/3 [MoF5]3(g) + 5 HCOOH(g) → Mo(s) + 5 CO2(g) + 5/2 H2(g) + 5 HF(g)", "electronic energy, and free energy at 200, 300 and 400 °C with each gas at 1 bar, in eV": {"rev-vdW-DF2": [1.44, -3.43, -4.3, -5.19], "r²SCAN+rVV10": [2.11, -2.77, -3.64, -4.52], "optB88-vdW": [1.67, -3.21, -4.08, -4.96], "RPBE": [0.48, -4.39, -5.26, -6.14]}, "agreement": "The functionals agree on the sign at 300 °C, where they differ by up to 1.62 eV, or 37% of its mean size.", "by_other_methods": {"about": "Enthalpy at 298 K, partly from measurement. The gases and the solid's free atoms are in each method, in Gaussians, with rev-vdW-DF2's vibrations. It has no spin–orbit coupling, whose lowering of a heavy atom would put deposition further downhill. No rate or simulation uses it. Against the tabulated enthalpies of 12 reductions of gaseous halides and oxides by H₂, the mean absolute error was 0.46 eV (20% of the mean size) in ωB97M-V, 0.55 (23%) in ωB97M(2) and 0.35 (15%) in CCSD(T). So ωB97M-V missed our pass mark (0.5 eV and 15%). On the 26 reactions by which the slabs' methods were checked, the mean absolute error was 0.72 eV (21% of the mean size) in ωB97M-V, 0.85 (25%) in ωB97M(2) and 0.32 (9.4%) in CCSD(T). On the 3 that burn ligands, the mean absolute error was 1.68 eV (2.7% of the mean size) in ωB97M-V, 1.68 (2.7%) in ωB97M(2) and 0.32 (2.1%) in CCSD(T) (on the 1 that gave a value). No scored case had Rh or Ir.", "enthalpy_at_25_°C_eV": {"ωB97M-V": -0.15, "ωB97M(2)": -0.29}}}, "doses": [{"dose": "MoF5", "sum": "1/3 [MoF5]3(g) → MoF5*", "steps": [{"step": "[MoF5]3(g) → 3 MoF5*", "times": "1/3", "rev-vdW-DF2": [-9.77, 0.0, -2.2, -6.1, -8.7], "r²SCAN+rVV10": [-10.86, 0.0, 2.4, -2.0, -5.2], "optB88-vdW": [-9.83, 0.0, -0.3, -4.5, -7.4], "RPBE": [-6.66, 0.0, -13.2, -15.2, -16.5]}]}, {"dose": "HCOOH", "sum": "MoF5* + 5 HCOOH(g) → Mo(s) + 5 CO2(g) + 5/2 H2(g) + 5 HF(g)", "steps": [{"step": "MoF5* → MoF4* + F*, with no saddle by assumption", "note": "Many starts of MoF5* fell apart as they relaxed on the learned potential PET-MAD, so the simulation lets it split and rejoin with no saddle, beside any path that has one. DFT didn't test that.", "reaction_energy_eV": {"rev-vdW-DF2": -0.63, "r²SCAN+rVV10": -0.6, "optB88-vdW": -0.64, "RPBE": -0.44}}, {"step": "MoF4* → MoF3* + F*", "rev-vdW-DF2": [-0.1, 0.51, 7.5, 8.5, 9.1], "r²SCAN+rVV10": [-0.07, 0.53, 7.3, 8.3, 9.0], "optB88-vdW": [-0.1, 0.49, 7.7, 8.6, 9.3], "RPBE": [-0.23, 0.56, 7.0, 8.0, 8.7], "bonds_at_the_saddle": "Mo–F 2.97 Å", "log10_prefactor": 12.9}, {"step": "MoF3* → MoF2* + F*", "rev-vdW-DF2": [-0.44, 0.35, 9.0, 9.7, 10.1], "r²SCAN+rVV10": [-0.51, 0.34, 9.2, 9.8, 10.2], "optB88-vdW": [-0.47, 0.33, 9.2, 9.8, 10.3], "RPBE": [-0.25, 0.53, 7.1, 8.1, 8.8], "bonds_at_the_saddle": "Mo–F 2.26 Å", "log10_prefactor": 12.8}, {"step": "HCOOH(g) → HCOOH*", "times": "5", "rev-vdW-DF2": [-1.69, 0.0, 5.1, 5.0, 5.0], "r²SCAN+rVV10": [-1.93, 0.0, 5.1, 5.0, 5.0], "optB88-vdW": [-1.72, 0.0, 5.1, 5.0, 5.0], "RPBE": [-0.67, 0.0, 5.1, 5.0, 5.0]}, {"step": "HCOOH* + F* → HCOO* + HF*", "times": "5", "rev-vdW-DF2": [0.54, 0.54, 9.1, 10.2, 10.9], "r²SCAN+rVV10": [0.64, 0.64, 8.1, 9.3, 10.1], "optB88-vdW": [0.62, 0.62, 8.3, 9.5, 10.3], "RPBE": [0.4, 0.4, 9.8, 10.3, 10.6], "bonds_at_the_saddle": "O–H 1.21 Å, H–F 1.17 Å", "log10_prefactor": 14.9}, {"step": "HCOO* → CO2* + H*", "times": "5", "rev-vdW-DF2": [-0.12, 0.64, 7.9, 8.9, 9.6], "r²SCAN+rVV10": [-0.16, 0.66, 7.7, 8.7, 9.4], "optB88-vdW": [-0.09, 0.68, 7.5, 8.5, 9.3], "RPBE": [-0.12, 0.57, 8.7, 9.5, 10.1], "bonds_at_the_saddle": "C–H 1.59 Å", "log10_prefactor": 14.5}, {"step": "CO2* → CO2(g)", "times": "5", "rev-vdW-DF2": [1.55, 1.55, 0.1, 3.0, 5.0], "r²SCAN+rVV10": [1.77, 1.77, -2.2, 1.0, 3.3], "optB88-vdW": [1.54, 1.54, 0.2, 3.1, 5.1], "RPBE": [0.58, 0.58, 10.5, 11.6, 12.3], "log10_prefactor": 16.7}, {"step": "HF* → HF(g)", "times": "5", "rev-vdW-DF2": [0.32, 0.32, 10.9, 11.4, 11.7], "r²SCAN+rVV10": [0.41, 0.41, 9.9, 10.6, 11.0], "optB88-vdW": [0.32, 0.32, 10.8, 11.3, 11.6], "RPBE": [0.05, 0.05, 13.0, 13.1, 13.1], "log10_prefactor": 14.2}, {"step": "2 H* → H2*, with no saddle by assumption", "times": "5/2", "note": "Many starts of H2* fell apart as they relaxed on the learned potential PET-MAD, so the simulation lets it split and rejoin with no saddle, beside any path that has one. DFT didn't test that.", "reaction_energy_eV": {"rev-vdW-DF2": 1.01, "r²SCAN+rVV10": 1.13, "optB88-vdW": 0.99, "RPBE": 0.95}}, {"step": "H2* → H2(g)", "times": "5/2", "rev-vdW-DF2": [0.4, 0.4, 10.5, 11.1, 11.6], "r²SCAN+rVV10": [0.49, 0.49, 9.5, 10.3, 10.9], "optB88-vdW": [0.35, 0.35, 11.0, 11.6, 11.9], "RPBE": [0.21, 0.21, 12.6, 12.8, 13.0], "log10_prefactor": 14.7}, {"step": "MoOF2* → MoOF* + F*", "rev-vdW-DF2": [-0.32, 0.49, 7.6, 8.5, 9.1], "r²SCAN+rVV10": [-0.36, 0.48, 7.7, 8.6, 9.2], "optB88-vdW": [-0.32, 0.47, 7.8, 8.6, 9.2], "RPBE": [-0.27, 0.53, 7.1, 8.1, 8.8], "bonds_at_the_saddle": "Mo–F 2.51 Å", "log10_prefactor": 12.8}, {"step": "MoOF* → MoF* + O*", "rev-vdW-DF2": [-0.1, 0.67, 5.5, 6.8, 7.6], "r²SCAN+rVV10": [-0.15, 0.67, 5.6, 6.8, 7.7], "optB88-vdW": [-0.11, 0.65, 5.8, 7.0, 7.9], "RPBE": [-0.21, 0.56, 6.7, 7.7, 8.5], "bonds_at_the_saddle": "Mo–O 3.62 Å", "log10_prefactor": 12.7}, {"step": "MoF2* + O* → MoOF2*", "rev-vdW-DF2": [0.71, 0.95, 3.0, 4.7, 6.0], "r²SCAN+rVV10": [0.76, 0.99, 2.5, 4.4, 5.7], "optB88-vdW": [0.73, 0.96, 2.9, 4.7, 6.0], "RPBE": [0.63, 0.85, 4.0, 5.6, 6.7], "bonds_at_the_saddle": "Mo–O 2.72 Å", "log10_prefactor": 13.1}, {"step": "MoF* → Mo* + F*", "rev-vdW-DF2": [0.16, 0.58, 6.5, 7.6, 8.3], "r²SCAN+rVV10": [0.12, 0.62, 6.1, 7.2, 8.0], "optB88-vdW": [0.13, 0.55, 6.8, 7.8, 8.5], "RPBE": [0.41, 0.72, 5.0, 6.3, 7.3], "bonds_at_the_saddle": "Mo–F 2.80 Å", "log10_prefactor": 12.7}, {"step": "Mo* → Mo(s)", "reaction_energy_eV": {"rev-vdW-DF2": -1.12, "r²SCAN+rVV10": -1.18, "optB88-vdW": -1.03, "RPBE": -0.99}}]}]}, "competing_reactions": {"fastest_steps_of_each_reactant_and_ligand": {"MoF5*": [{"step": "MoF5* → MoF4* + F*", "rev-vdW-DF2": [-0.63, 0.09, 11.3, 11.4, 11.6], "r²SCAN+rVV10": [-0.6, 0.08, 11.4, 11.6, 11.7], "optB88-vdW": [-0.64, 0.09, 11.3, 11.5, 11.6], "RPBE": [-0.44, 0.13, 10.9, 11.1, 11.3], "bonds_at_the_saddle": "Mo–F 2.15 Å", "log10_prefactor": 12.3}, {"step": "MoF5* → MoF5(g)", "rev-vdW-DF2": [4.0, 4.0, -23.3, -16.0, -11.0], "r²SCAN+rVV10": [4.52, 4.52, -28.8, -20.6, -14.8], "optB88-vdW": [4.08, 4.08, -24.1, -16.7, -11.6], "RPBE": [2.62, 2.62, -8.6, -3.9, -0.6], "log10_prefactor": 19.2}], "HCOOH*": [{"step": "HCOOH* → HCO* + OH*", "rev-vdW-DF2": [-1.5, 0.25, 11.0, 11.5, 11.7], "r²SCAN+rVV10": [-1.63, 0.28, 10.7, 11.2, 11.5], "optB88-vdW": [-1.49, 0.22, 11.3, 11.7, 12.0], "RPBE": [-1.39, 0.21, 11.4, 11.8, 12.0], "bonds_at_the_saddle": "C–O 1.89 Å", "log10_prefactor": 13.7}, {"step": "HCOOH* → COOH* + H*", "rev-vdW-DF2": [-0.42, 0.42, 10.2, 10.8, 11.2], "r²SCAN+rVV10": [-0.53, 0.41, 10.3, 10.9, 11.3], "optB88-vdW": [-0.34, 0.49, 9.4, 10.1, 10.7], "RPBE": [-0.51, 0.29, 11.6, 12.0, 12.2], "bonds_at_the_saddle": "C–H 1.40 Å", "log10_prefactor": 14.5}, {"step": "HCOOH* + F* → HCOO* + HF*", "values": "as above"}, {"step": "HCOOH* → HCOOH(g)", "rev-vdW-DF2": [1.69, 1.69, 0.1, 3.2, 5.3], "r²SCAN+rVV10": [1.93, 1.93, -2.5, 1.0, 3.5], "optB88-vdW": [1.72, 1.72, -0.2, 2.9, 5.0], "RPBE": [0.67, 0.67, 11.0, 12.1, 12.9], "log10_prefactor": 18.0}]}, "the_precursor_alone": {"about": "One dose and purge of the precursor on the clean face at 400 °C, in rev-vdW-DF2's simulation.", "gases_given_off_less_taken_up_per_nm2": {"MoF5(g)": -5.7, "MoF4(g)": 1.6, "MoF6(g)": 1.3}, "left_on_each_nm2": {"F*": 14}, "doubt": "For its gases to leave at 400 °C, the model's crowding has to weaken their binding: MoF4's by at least 1.6 eV. On a real face they may stay, or react in another way.", "one_of_its_routes": "MoF5(g) → 1/2 MoF6(g) + 1/2 MoF4(g)", "steps": [{"step": "MoF5(g) → MoF5*", "rev-vdW-DF2": [-4.0, 0.0, 3.8, 3.7, 3.7], "r²SCAN+rVV10": [-4.52, 0.0, 3.6, 3.7, 3.7], "optB88-vdW": [-4.08, 0.0, 3.8, 3.7, 3.7], "RPBE": [-2.62, 0.0, 3.8, 3.7, 3.7]}, {"step": "MoF5* → MoF4* + F*, with no saddle by assumption", "times": "1/2", "values": "as above"}, {"step": "MoF5* + F* → MoF6*", "times": "1/2", "rev-vdW-DF2": [1.88, -13.0, -8.2, -4.9], "r²SCAN+rVV10": [1.93, 2.48, -12.4, -7.8, -4.5], "optB88-vdW": [1.82, 2.42, -11.8, -7.3, -4.1], "RPBE": [1.62, 1.92, -6.4, -2.8, -0.3], "bonds_at_the_saddle": "Mo–F 3.35 Å", "log10_prefactor": 14.0}, {"step": "MoF6* → MoF6(g)", "times": "1/2", "rev-vdW-DF2": [2.59, 2.59, -11.7, -7.1, -3.8], "r²SCAN+rVV10": [3.37, 3.37, -20.0, -13.9, -9.7], "optB88-vdW": [2.81, 2.81, -14.0, -8.9, -5.4], "RPBE": [1.46, 1.46, 0.3, 2.9, 4.6], "log10_prefactor": 15.7}, {"step": "MoF4* → MoF4(g)", "times": "1/2", "rev-vdW-DF2": [4.34, 4.34, -26.1, -18.2, -12.7], "r²SCAN+rVV10": [4.5, 4.5, -27.8, -19.6, -13.9], "optB88-vdW": [4.35, 4.35, -26.2, -18.3, -12.8], "RPBE": [2.77, 2.77, -9.4, -4.5, -1.0], "log10_prefactor": 19.9}]}, "by_thermodynamics": {"about": "Each reactant's most favourable overall reaction by itself or with the film, whatever its rate, among the calculated solids and this network's gases, by rev-vdW-DF2's free energy at 300 °C.", "MoF5": {"reaction": "MoF5(g) → 1/6 Mo(s) + 5/6 MoF6(g)", "electronic energy, and free energy at 200, 300 and 400 °C with each gas at 1 bar, in eV": {"rev-vdW-DF2": [-0.58, -0.21, -0.13, -0.06], "r²SCAN+rVV10": [-0.43, -0.06, 0.01, 0.08], "optB88-vdW": [-0.53, -0.16, -0.09, -0.02], "RPBE": [-0.28, 0.09, 0.17, 0.24]}, "agreement": "The functionals disagree on the sign at 300 °C, where they differ by up to 0.30 eV."}, "HCOOH": {"reaction": "3 Mo(s) + HCOOH(g) → Mo2C(s) + MoO2(s) + H2(g)", "electronic energy, and free energy at 200, 300 and 400 °C with each gas at 1 bar, in eV": {"rev-vdW-DF2": [-2.92, -2.76, -2.68, -2.61], "r²SCAN+rVV10": [-3.05, -2.89, -2.81, -2.74], "optB88-vdW": [-3.18, -3.03, -2.95, -2.87], "RPBE": [-1.71, -1.56, -1.48, -1.4]}, "agreement": "The functionals agree on the sign at 300 °C, where they differ by up to 1.47 eV, or 59% of its mean size."}}, "decomposition_in_the_gas": {"method": "Single points in Gaussian bases in our DFT code, on PBE0-D3(BJ) structures, for the single steps that a search with the learned potential OrbMol-v2 found likeliest. Saddles have transition-state theory's rates, and bonds that break without one a ceiling, from rejoining at every collision. The rates are for 10 Pa of the vapour in 100 Pa of N2, and are forward ones alone, so less is lost where the products rejoin. Surfaces, chains and routes of several steps aren't counted, and can be far faster. Against 5 measured rates of silanes' and aluminium alkyls' eliminations at high pressure, the rates were off by a mean factor of 18.1 in ωB97M-V, 19.8 in PBE0-D3(BJ) and 86.0 in r²SCAN-D4. As free-energy barriers, in ωB97M-V, 8 differences between them of over 0.2 eV (0.68 on average) were 29% off, and 100% had the right sign. So ωB97M-V missed our pass mark (tenfold, with differences under 50% off and 85% right in sign). No transition metal's rate was checked, nor the slowing at low pressure. These rates aren't in the simulation.", "MoF5": {"fastest_at_400_°C": "MoF5 → MoF4 + F", "log10 of a ceiling on the calculated channels' forward rate per second at 200, 300 and 400 °C": {"ωB97M-V": [-25.5, -18.1, -12.9], "PBE0-D3(BJ)": [-25.1, -17.8, -12.7], "r²SCAN-D4": [-29.7, -21.5, -15.8], "ωB97M(2)": [-26.7, -18.9, -13.6], "CCSD(T)": [-25.3, -17.9, -12.8]}, "notes_on_the_results": {"doubts": ["The splitting of Mo2F10 or Mo3F15 isn't counted as decomposition. In ωB97M-V, 0.483% of the formula units in 10 Pa are single MoF5 at 100 °C, and 100% at 400 °C. The total lacks their reactions with each other, and the oligomers' own channels."]}}, "HCOOH": {"fastest_at_400_°C": "HCOOH → H2O + CO", "log10 of the calculated channels' forward rate per second at 200, 300 and 400 °C": {"ωB97M-V": [-18.4, -13.1, -9.4], "PBE0-D3(BJ)": [-18.0, -12.8, -9.1], "r²SCAN-D4": [-16.7, -11.7, -8.2], "ωB97M(2)": [-18.3, -13.0, -9.3], "CCSD(T)": [-18.4, -13.1, -9.3]}}}}, "simulated_growth": {"about": "Simulated every 25 °C. Growth is the metal's atoms a nm² in the last cycle, and counts from 0.15. That deposit may then still be changing, by tenfold or more. What one reactant deposits otherwise is named at about that share, and etching is a net loss of the metal. Such rates assume an endless supply of gas. Self-limited growth needn't be saturated, since the cycle may clear the residues that stop a reactant by itself. A window is where growth is self-limited, the metal's share of the deposit is within 9 at.% of the film's, the precursor doesn't go on depositing with its residues, and no foreign solid is named. One is named only if it's favoured at the end of every dose (in unlimited growth, of the precursor's), among the elements and the incomplete set of compounds, nearly all binary, that were calculated. The face also has to hold over one atom a nm² of each of its foreign elements, even if only in whole ligands, so a solid may be favoured within a window too. Of several, the one that gains most for each of its atoms is named, though another may be more stable. Where the cycles swing, and no solid passes that test in all of them, one that passes it in over half of them is named. All four functionals put every checked deposition from a halide, a carbonyl or RuO4 too far uphill, by about half of its enthalpy's mean size, so a lack of growth, or etching, may be false even where they agree.", "doubt": "That rate is an upper bound, and the pressure can be several powers of ten off, so any etching, onset or end of growth there is unsure. Near or below the simulated amounts of O*, DFT's layers rebuild the face or react, so their saturation is unsure, and a real face may go on reacting. Whether rev-vdW-DF2 has a window rests on which adsorbates are assumed to crowd each other.", "rev-vdW-DF2": {"outcomes": {"50 to 100 °C": "self-limited growth", "125 °C": "no growth of Mo, with solid MoO2 favoured", "150 °C": "no growth of Mo", "175 to 200 °C": "no growth of Mo, with solid C favoured", "225 to 650 °C": "no growth of Mo, with solid MoO2 favoured"}, "°C": [100, 150, 250, 300, 350, 400], "Mo in a cycle": [0.53, 0, 0, 0, 0, 0, 0], "Mo from the precursor alone": [0, 0, 0, 0, 0, 0, 0]}, "r²SCAN+rVV10": {"outcomes": {"50 °C": "self-limited growth, with solid C favoured", "75 to 150 °C": "self-limited growth", "175 to 200 °C": "no growth of Mo, with solid MoO2 favoured", "225 °C": "unlimited growth, with solid C favoured", "250 to 650 °C": "no growth of Mo, with solid MoO2 favoured"}, "°C": [100, 150, 250, 300, 350, 400], "Mo in a cycle": [1.3, 0.43, 0, 0, 0, 0, 0], "Mo from the precursor alone": [0.011, 0.073, 0.73, 0, 0, 0, 0], "still_changing_in_the_last_cycle": "150 and 225 °C", "earlier_cycles_that_did_grow_where_the_last_doesn't,_if_ten_or_more": {"175 °C": 41}, "where_the_layer_swings_from_cycle_to_cycle_so_that_the_last_ones'_mean_is_given": "250 to 300 °C"}, "optB88-vdW": {"outcomes": {"50 to 100 °C": "self-limited growth", "125 to 150 °C": "no growth of Mo", "175 to 650 °C": "no growth of Mo, with solid MoO2 favoured"}, "°C": [100, 150, 250, 300, 350, 400], "Mo in a cycle": [0.67, 0.15, 0, 0, 0, 0, 0], "Mo from the precursor alone": [0.021, 0.23, 0, 0, 0, 0, 0]}, "RPBE": {"outcomes": {"50 to 550 °C": "no growth of Mo", "575 to 650 °C": "etching"}, "°C": [100, 150, 250, 300, 350, 400], "Mo in a cycle": [0, 0, 0, 0, -0.025, 0, 0], "Mo from the precursor alone": [0, 0, 0, 0, 0, 0, -0.5], "at_400_°C_where_the_cycles_give_no_growth": {"left_on_each_nm2": {"O*": 14}}}, "rev-vdW-DF2, if every adsorbate crowds every other": {"50 to 300 °C": "no growth of Mo, with solid C favoured", "325 °C": "no growth of Mo, with solid MoO2 favoured", "350 to 375 °C": "no growth of Mo, with solid C favoured", "400 to 650 °C": "no growth of Mo, with solid MoO2 favoured"}, "rev-vdW-DF2, if a metal atom can join or leave the film with one halogen, as at a kink": {"50 to 75 °C": "self-limited growth", "100 °C": "no growth of Mo", "125 °C": "no growth of Mo, with solid MoO2 favoured", "150 °C": "no growth of Mo", "175 to 200 °C": "no growth of Mo, with solid C favoured", "225 to 650 °C": "no growth of Mo, with solid MoO2 favoured"}}, "one_simulated_cycle": {"about": "Cycle 100 of rev-vdW-DF2's simulation at 75 °C, on each nm². Only the largest amounts are given.", "doses": [{"dose": "MoF5", "gases_given_off_less_taken_up": {"MoOF4(g)": 9.2, "[MoF5]3(g)": -3.4, "MoF5(g)": 0.54, "[MoF5]2(g)": -0.22, "H2(g)": 0.016}, "left_after_its_purge": {"H*": 14, "MoF5*": 1.6, "MoF4*": 1.4, "F*": 0.64, "MoF3*": 0.63, "MoF2*": 0.057}}, {"dose": "HCOOH", "gases_given_off_less_taken_up": {"HCOOH(g)": -42, "H2(g)": 31, "CO2(g)": 29, "CO(g)": 13, "HF(g)": 13, "H2O(g)": 4.0, "MoO2F2(g)": 0.0086}, "left_after_its_purge": {"H*": 14, "MoO2F*": 3.4, "O*": 2.5}}]}, "simulated_window_up_to_400_°C": {"rev-vdW-DF2": "50 to 100 °C", "r²SCAN+rVV10": "75 to 150 °C", "optB88-vdW": "50 to 100 °C", "RPBE": "none", "agreement": "The functionals disagree on whether there is one.", "rev-vdW-DF2, if every adsorbate crowds every other": "none", "rev-vdW-DF2, if a metal atom can join or leave the film with one halogen, as at a kink": "50 to 75 °C", "self-limited growth, without the window's other conditions": {"rev-vdW-DF2": "50 to 100 °C", "r²SCAN+rVV10": "50 to 150 °C", "optB88-vdW": "50 to 100 °C", "RPBE": "none"}}}